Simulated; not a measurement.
{"formula": "CaMg2Pd2As2", "space_group": "R-3m", "property": "Bader charges", "method": {"name": "r²SCAN, with Bader's analysis of the density", "program": "our DFT code", "known_error": "In our tests on over 100 crystals, our DFT code's and VASP's mean charges of an element differed by 0.01 e in the median, and by about 0.3 e at most, in perchlorates, where our DFT code's match a calculation with all the electrons."}, "notes": ["A Bader charge is not an oxidation state: in a salt it's usually smaller, and in an alloy it also counts how the atoms share the space.", "Our own script averages the atoms' charges, and gives any maximum of the density on a bond between two like atoms of a non-metal or metalloid to those atoms.", "Electrons between the atoms, as in an electride, count as an atom's unless the density has a maximum there."], "structure": {"cell": {"a": 4.384, "c": 23.654}, "sites": [["Ca", "3a", 0, 0, 0], ["Mg", "6c", 0, 0, 0.1368], ["Pd", "6c", 0, 0, 0.4328], ["As", "6c", 0, 0, 0.2547]], "relaxed_in": "r²SCAN", "starting_structure": "a calculated one from the Alexandria database"}, "values": {"mean_charges_e": {"Ca": 1.44, "Mg": 1.6, "Pd": -1.01, "As": -1.3}, "mean_basin_volumes_Å3": {"Ca": 14.4, "Mg": 5.9, "Pd": 24.3, "As": 28.2}}, "ground_state": {"method": "r²SCAN", "program": "our DFT code", "energy_above_hull_meV_per_atom": 115, "magnetic_order": "none"}, "run_times": {"this_property": ["Our DFT code, r²SCAN single point with Bader charges (7 atoms, 864 k-points): 24 s on 4 vCPUs (Intel Xeon)."]}}